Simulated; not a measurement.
{"formula": "SrCaZnBi2", "space_group": "Cmc2_1", "property": "electric field gradients and quadrupole couplings", "method": {"name": "r²SCAN+rVV10", "program": "dft", "known_error": "In our tests on 74 crystals, 83 quadrupole couplings of various elements lay typically 10% from the measured ones, and within 25% four times in five, though small ones can be far off."}, "notes": ["The gradients are for atoms at rest. Vzz is the tensor's principal value of largest size. A coupling is the size of eQVzz/h, for the isotope's tabulated quadrupole moment Q (Stone, IAEA, INDC(NDS)-0833, 2021, and for Bi arXiv:2503.19488). A site's number counts its element's sites in the structure's order. The gradients are calculated with harder PAW data than usual, which can change the gradients at elements other than Bi by about a tenth.", "Spin–orbit coupling is left out, which can move the gradients at and beside Bi. In our tests it moved some heavy elements' by next to nothing, and Bi's in Bi₂Se₃ by over half.", "The remaining notes are on the crystal's structure and ground state.", "Without spin–orbit coupling, the gap in r²SCAN+rVV10 of a compound of Pb, Bi or Po can be far wider than the real one, as it is in PbTe and Bi₂Te₃.", "With spin–orbit coupling a gap in r²SCAN+rVV10 is usually too narrow, so it needn't be nearer the real one than the gap without."], "caution": "Some of these results are doubtful; see the notes after them.", "values": {"sites": {"Sr": {"Vzz_1e21_V_per_m2": 2.53, "asymmetry": 0.35, "isotope": "87Sr", "quadrupole_coupling_size_MHz": 18.7, "highest_NQR_line_MHz": 3.08}, "Ca": {"Vzz_1e21_V_per_m2": 1.0, "asymmetry": 0.05, "isotope": "43Ca", "quadrupole_coupling_size_MHz": 0.983, "highest_NQR_line_MHz": 0.211}, "Zn": {"Vzz_1e21_V_per_m2": 1.91, "asymmetry": 0.49, "isotope": "67Zn", "quadrupole_coupling_size_MHz": 5.64, "highest_NQR_line_MHz": 1.62}, "Bi1": {"Vzz_1e21_V_per_m2": -35.5, "asymmetry": 0.45, "Vzz_axis": "at 84° to its shortest bond (to Zn)", "isotope": "209Bi", "quadrupole_coupling_size_MHz": 362, "highest_NQR_line_MHz": 59.4}, "Bi2": {"Vzz_1e21_V_per_m2": -34.8, "asymmetry": 0.99, "isotope": "209Bi", "quadrupole_coupling_size_MHz": 355, "highest_NQR_line_MHz": 54.1}}}, "structure": {"cell": {"a": 4.693, "b": 17.901, "c": 7.327}, "sites": [["Sr", "4a", 0, 0.2024, 0], ["Ca", "4a", 0, 0.0142, 0.2841], ["Zn", "4a", 0, 0.4105, 0.124], ["Bi", "4a", 0, 0.1637, 0.5214], ["Bi", "4a", 0, 0.4341, 0.5093]], "relaxed_in": "r²SCAN+rVV10", "starting_structure": "a calculated one, made by putting other elements into a structure from the Materials Project or the Crystallography Open Database and relaxing it with the learned potential PET-OMat"}, "ground_state": {"method": "r²SCAN+rVV10", "program": "dft", "energy_above_hull_meV_per_atom": 0, "magnetic_order": "none"}, "notes_on_the_results": {"notes": ["By Löwdin's projections, Bi1's p orbital along the axis of Vzz holds 1.47 electrons, and the two across it 1.37 each on average; Bi2's p orbital along the axis of Vzz holds 1.44 electrons, and the two across it 1.37 each on average. These counts move charge from anions to cations, so they compare only between sites with like neighbours, and to about 0.03 electron. In our tests an imbalance of under 0.2 electron followed the gradient poorly.", "Where the asymmetry is near 1, Vzz's sign and axis say little."]}, "run_times": {"this_property": ["r²SCAN+rVV10 single point with electric field gradients (10 atoms, 160 k-points, 800 eV cutoff): 96 s on 4 vCPUs (AMD EPYC).", "r²SCAN+rVV10 single point (10 atoms, 160 k-points): 46 s on 4 vCPUs (AMD EPYC).", "Together these used 9.5 vCPU-minutes."]}}